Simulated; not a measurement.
{"formula": "MgCd4S5", "space_group": "R3m", "property": "relaxed structure and formation energy", "method": {"name": "r²SCAN+rVV10", "program": "dft", "known_error": "On compounds with a large volume per atom in our tests, it missed measured formation enthalpies by 0.06 eV per atom and volumes by 1.7% on average. Its competing phases and elements may have used one too. Put on one zero, their energies agreed within 0.13 meV per atom in nine of ten, but about one magnetic run in fifty ended in another state."}, "notes": ["A learned potential took the relaxation's first steps, and DFT finished it. No distortion of lower symmetry was looked for, except any that an order of spins or orbitals brings, so the crystal may be unstable against one.", "The hull is built from a list of measured and predicted phases of these elements, in the same method. Most of those were relaxed by a learned potential and then loosely by DFT, which in a few left the potential's cell as it was.", "A label such as Cd1 counts that element's sites, in the structure's order.", "The formation energy is relative to hcp Mg, hcp Cd and orthorhombic S₈.", "Our list of phases has no other structure of this formula, so none was compared.", "The gap in r²SCAN+rVV10 is typically 20 to 30% too narrow, by our tests."], "values": {"formation_energy_eV_per_atom": -0.952, "energy_above_hull_meV_per_atom": 16, "cohesive_energy_eV_per_atom": 3.2, "band_gap_eV": 1.77, "gap_is_direct": true, "least_direct_gap_eV": 1.77, "density_g_per_cm3": 4.3, "volume_Å3_per_atom": 24.52, "magnetic_order": "none", "dimensions_of_bonding": 3, "is_polar": true, "nearest_neighbours_Å": {"Mg–S": 2.44, "Cd–S": 2.53}, "neighbours": {"Mg": "4 S (1 at 2.44 and 3 at 2.48 Å) [MgS₄ tetrahedron]", "Cd1, Cd2, Cd3 and Cd4": "4 S at 2.53 to 2.54 Å [CdS₄ tetrahedron]", "S1, S3 and S4": "4 Cd at 2.53 Å", "S2": "3 Mg at 2.48 Å and 1 Cd at 2.54 Å", "S5": "1 Mg at 2.44 Å and 3 Cd at 2.53 Å"}, "lowest_mixture_of_other_formulas": [{"formula": "CdS", "space_group": "P6_3mc", "share_of_atoms": 0.8, "formation_energy_eV_per_atom": -0.786, "structure_is_from": "the Materials Project"}, {"formula": "MgS", "space_group": "Fm-3m", "share_of_atoms": 0.2, "formation_energy_eV_per_atom": -1.699, "structure_is_from": "the Materials Project"}], "energy_above_that_mixture_meV_per_atom": 16}, "structure": {"cell": {"a": 4.108, "c": 50.325}, "sites": [["Mg", "3a", 0, 0, 0], ["Cd", "3a", 0, 0, 0.2], ["Cd", "3a", 0, 0, 0.398], ["Cd", "3a", 0, 0, 0.6008], ["Cd", "3a", 0, 0, 0.7991], ["S", "3a", 0, 0, 0.1497], ["S", "3a", 0, 0, 0.3476], ["S", "3a", 0, 0, 0.5506], ["S", "3a", 0, 0, 0.7488], ["S", "3a", 0, 0, 0.9515]], "relaxed_in": "r²SCAN+rVV10", "before_relaxation": {"source": "a calculated one from the Alexandria database", "space_group": "R3m", "cell": {"a": 4.159, "c": 50.906}, "sites": [["Mg", "3a", 0, 0, 0], ["Cd", "3a", 0, 0, 0.1999], ["Cd", "3a", 0, 0, 0.3977], ["Cd", "3a", 0, 0, 0.601], ["Cd", "3a", 0, 0, 0.7989], ["S", "3a", 0, 0, 0.1495], ["S", "3a", 0, 0, 0.3473], ["S", "3a", 0, 0, 0.5506], ["S", "3a", 0, 0, 0.7485], ["S", "3a", 0, 0, 0.9516]]}}, "notes_on_the_results": {"notes": ["Through its 4 S, Mg shares corners with 6 Mg (Mg–S–Mg 112°) and 6 Cd. Through their 4 S, Cd1 and Cd4 each share corners with 12 Cd (Cd–S–Cd 109 to 110°). Through their 4 S, Cd2 and Cd3 each share corners with 3 Mg and 9 Cd (Cd–S–Cd 109 to 110°).", "The relaxed crystal is itself among the listed phases, one from Alexandria.", "No moments survive from a start with parallel spins.", "The band gap is direct, at Γ."]}, "run_times": {"relaxation_and_ground_state": ["The learned potential PET-MAD, first guess at the structure, which DFT may not use (10 atoms): 18 s on 4 vCPUs (AMD EPYC).", "r²SCAN+rVV10 single point, 2 runs (10 atoms): 10 s (49 k-points, spin-polarised) and 11 s (196 k-points) on 4 vCPUs (AMD EPYC).", "r²SCAN+rVV10 relaxation (10 atoms, 49 k-points, 5 steps): 8 s on 4 vCPUs (AMD EPYC).", "r²SCAN+rVV10 single point with band energies, 2 runs (10 atoms, 49 k-points): 8 s (bands at 3 k-points) and 11 s (bands at 28 k-points) on 4 vCPUs (AMD EPYC).", "Together these used 4.4 vCPU-minutes."]}}